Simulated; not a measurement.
{"formula": "Sc3PdAu2In3", "space_group": "P-62m", "property": "Raman spectrum", "method": {"name": "harmonic modes at Γ, from force constants by perturbation theory in r²SCAN", "program": "The DFT code, with our own scripts for the modes and their symmetries", "known_error": "In our tests on 8 metals, half of 23 measured Raman lines were met within 2.1%, but three were 13 to 15% off."}, "notes": ["The lines' areas aren't calculated.", "The k-points can move a metal's low modes far: in our tests a denser mesh raised one by half in one metal, and made a large imaginary one real in another.", "The values leave out spin–orbit coupling."], "caution": "Some of these results are doubtful; see the notes after them.", "values": {"lines_allowed_by_symmetry": 10, "strongest_line_cm-1": null, "strongest_line_percent_of_area": null, "strongest_line_efficiency_1e-9_per_cm_per_sr": null, "total_efficiency_1e-9_per_cm_per_sr": null, "lines": [{"frequency_cm-1": 76, "symmetry": "E′", "kinetic_energy_and_motion": "Au 51%, In 34%, Pd 15%"}, {"frequency_cm-1": 107, "symmetry": "E′", "kinetic_energy_and_motion": "Au 60%, Pd 24%"}, {"frequency_cm-1": 109, "symmetry": "E″", "kinetic_energy_and_motion": "In 99%"}, {"frequency_cm-1": 118, "symmetry": "A1′", "kinetic_energy_and_motion": "In 63%, Sc 37%"}, {"frequency_cm-1": 140, "symmetry": "E′", "kinetic_energy_and_motion": "In 47%, Au 40%"}, {"frequency_cm-1": 164, "symmetry": "E″", "kinetic_energy_and_motion": "Sc 99%"}, {"frequency_cm-1": 167, "symmetry": "E′", "kinetic_energy_and_motion": "Sc 77%"}, {"frequency_cm-1": 176, "symmetry": "E′", "kinetic_energy_and_motion": "In 36%, Pd 35%, Sc 26%"}, {"frequency_cm-1": 202, "symmetry": "E′", "kinetic_energy_and_motion": "Sc 72%, In 22%"}, {"frequency_cm-1": 204, "symmetry": "A1′", "kinetic_energy_and_motion": "Sc 63%, In 37%"}], "optical_modes_by_where_symmetry_allows_them": {"Raman": "2A1′ + 2E″", "infrared": "3A2″", "Raman and infrared": "6E′", "neither Raman nor infrared": "A1″ + 2A2′"}}, "structure": {"cell": {"a": 7.681, "c": 3.505}, "sites": [["Sc", "3f", 0.3947, 0, 0], ["Pd", "1a", 0, 0, 0], ["Au", "2d", "1/3", "2/3", 0.5], ["In", "3g", 0.7304, 0, 0.5]], "relaxed_in": "r²SCAN", "starting_structure": "a calculated one from the Open Quantum Materials Database"}, "ground_state": {"method": "r²SCAN", "program": "dft", "energy_above_hull_meV_per_atom": 0, "magnetic_order": "none"}, "notes_on_the_results": {"notes": ["In r²SCAN the crystal has no gap, so any laser would be in resonance.", "A separate calculation of its harmonic spectrum, by frozen waves, found no imaginary mode at its own wavevectors."]}, "run_times": {"this_property": ["r²SCAN DFPT Γ-point phonons with their ground state (9 atoms, 686 k-points): 26 min on 16 vCPUs (Intel Xeon)."]}}